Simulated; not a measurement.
{"formula": "Rb3Pr2NdO6", "space_group": "C2/m", "property": "Bader charges", "method": {"name": "r²SCAN, with Bader's analysis of the density", "program": "our DFT code", "known_error": "In our tests on ten compounds of lanthanides with 4f in the core, our DFT code's charge on the lanthanide was 0.03 to 0.08 e higher than VASP's, and no other element's differed by more."}, "notes": ["A Bader charge is not an oxidation state: in a salt it's usually smaller, and in an alloy it also counts how the atoms share the space.", "Our own script averages the atoms' charges, and gives any maximum of the density on a bond between two like atoms of a non-metal or metalloid to those atoms.", "The remaining notes are on the crystal's structure and ground state.", "Pr and Nd are calculated as trivalent, with their 4f electrons held in the core, so those moments and levels are left out. Their PAW files are pslibrary's, regenerated with an added f projector that was set by agreement with VASP.", "Pr's filled 4f level can really lie above the anions' bands, and narrow the gap greatly.", "The gap in r²SCAN is usually too narrow, unless a real 4f level lies inside it."], "values": {"mean_charges_e": {"Rb": 0.8, "Pr": 2.12, "Nd": 2.11, "O": -1.46}, "mean_basin_volumes_Å3": {"Rb": 24.7, "Pr": 18.1, "Nd": 17.4, "O": 17.0}}, "structure": {"cell": {"a": 6.36, "b": 11.016, "c": 6.902, "beta": 107.89}, "sites": [["Rb", "2a", 0, 0, 0], ["Rb", "4g", 0, 0.3336, 0], ["Pr", "4h", 0, 0.1667, 0.5], ["Nd", "2d", 0, 0.5, 0.5], ["O", "4i", 0.2303, 0, 0.6835], ["O", "8j", 0.2266, 0.3346, 0.6835]], "relaxed_in": "r²SCAN", "starting_structure": "a calculated one from the Alexandria database"}, "ground_state": {"method": "r²SCAN", "program": "our DFT code", "energy_above_hull_meV_per_atom": 0, "magnetic_order_without_4f_moments": "none"}, "run_times": {"this_property": ["Our DFT code, r²SCAN single point with Bader charges (12 atoms, 180 k-points): 41 s on 4 vCPUs (Intel Xeon)."]}}